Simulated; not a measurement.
{"formula": "Sr5Si2Sb", "space_group": "I4/mcm", "property": "orbital make-up of the electronic states", "method": {"name": "r²SCAN, with Löwdin's projections of the states", "program": "our DFT code", "known_error": "In our tests on 61 crystals, our DFT code and VASP agreed within 0.05 eV on a centre and 1 point on a share nine times in ten, but another choice of orbitals often changes a share by 10 to 60% of itself, and typically moves a centre by 0.1 eV, or by 0.3 for an early metal's d and 0.7 for a metal's p."}, "notes": ["Our DFT code projects the states on free atoms' orbitals, made orthogonal by Löwdin's method, and our own script averages over energy, so counts and shares are approximate.", "A shell's centre is the mean energy of the middle 80% of its filled states, over all its element's atoms, and its marks are the means around their 10% and 90% points. Its count includes its share of the bonds, so a formally empty shell has one too.", "Energies are from the valence-band top, and states are counted down to −17 eV. A shell may have gaps between its marks, so its centre is a mean and needn't be a level. Weight in a distant band can pull a mark far out, and the centre too.", "The shares of the highest filled and the lowest empty state are means over any states that are degenerate with them. Those within 0.3 eV can differ, since a flatter band nearby can outweigh that state.", "The rest of the states lies in shells that aren't named, such as most elements' outer s, or in no orbital, as between the atoms. Most metals' empty p shells aren't projected on, so their neighbours' counts and shares take in part of that weight.", "The empty d shell of Sr is projected on for the shares, and not for the counts.", "The d shell of Sr is wide enough to take in part of the neighbours' states, so its weight in the filled states can be too high.", "These states are calculated without spin–orbit coupling, which would split Sb 5p.", "The remaining notes are on the crystal's structure and ground state.", "r²SCAN can choose the wrong magnetic order, or give one to a crystal that really has none."], "values": {"filled_shells": {"Si 3p": {"electrons_per_atom": 4.0, "centre_eV": -1.58, "lower_mark_eV": -3.5, "upper_mark_eV": -0.6}, "Sb 5s": {"electrons_per_atom": 1.8, "centre_eV": -9.14, "lower_mark_eV": -9.2, "upper_mark_eV": -8.5}, "Sb 5p": {"electrons_per_atom": 4.9, "centre_eV": -2.32, "lower_mark_eV": -3.1, "upper_mark_eV": -1.5}}, "shares_within_0.3_eV_of_the_valence_band_top_percent": {"Sr 4d": 60, "Si 3p": 13, "Sb 5p": 7, "the rest": 21}, "shares_within_0.3_eV_of_the_conduction_band_bottom_percent": {"Sr 4d": 68, "Si 3p": 5, "Sb 5p": 2, "Sb 5s": 1, "the rest": 25}, "shares_of_the_highest_filled_state_percent": {"Sr 4d": 66, "Si 3p": 9, "Sb 5p": 7, "the rest": 18}, "shares_of_the_lowest_empty_state_percent": {"Sr 4d": 83, "Si 3p": 1, "the rest": 16}}, "structure": {"cell": {"a": 8.267, "c": 15.614}, "sites": [["Sr", "4c", 0, 0, 0], ["Sr", "16l", 0.1718, 0.6718, 0.1398], ["Si", "8h", 0.3908, 0.8908, 0], ["Sb", "4a", 0, 0, 0.25]], "relaxed_in": "r²SCAN", "starting_structure": "a calculated one from the Alexandria database"}, "ground_state": {"method": "r²SCAN", "program": "our DFT code", "energy_above_hull_meV_per_atom": 0, "magnetic_order": "antiferromagnetic"}, "notes_on_the_results": {"notes": ["The remaining notes are on the crystal's structure and ground state.", "Each spin is spread over several atoms or lies between them. The spin density's absolute value adds up to 0.88 μB per formula unit, and the moments within atomic spheres, without their signs, to 0.17. The state that counts as parallel spins has a net moment of 1.00 μB per formula unit."]}, "run_times": {"this_property": ["Our DFT code, r²SCAN single point with density of states, 2 runs (32 atoms, 4×4×4 k-mesh, 8×8×8 k-mesh for the density of states, spin-polarised): 11 to 14 min each on 16 vCPUs (Intel Xeon).", "Of these, the runs added for the analysis of the shells (methods run: r²SCAN) used 2.8 vCPU-hours.", "A calculation may also rest on runs that weren't added for it."]}}